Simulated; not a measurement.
{"formula": "Fe4O5", "space_group": "Cmcm", "property": "a calculation that gave no result", "of": {"calculation": "a search for hops in a learned potential", "settings": {"ion": "O", "by": "interstitial"}}, "method": {"name": "a search for hops in a learned potential, for the crystal as relaxed in r²SCAN+U (U = 2.5 eV on Fe)", "program": "UPET 0.3.1, and the DFT code"}, "notes": ["The remaining notes are on the crystal's structure and ground state.", "In our tests on oxides, the gap in r²SCAN with a U missed measured ones by 0.5 eV on average, and was about as often too wide as too narrow.", "r²SCAN+U can choose the wrong magnetic order, or give one to a crystal that really has none."], "caution": "The crystal's structure or ground state is in some doubt; see the notes after the results.", "structure": {"cell": {"a": 2.885, "b": 9.946, "c": 12.593}, "sites": [["Fe", "4a", 0, 0, 0], ["Fe", "4c", 0, 0.4944, 0.25], ["Fe", "8f", 0, 0.2625, 0.6156], ["O", "4c", 0, 0.8458, 0.25], ["O", "8f", 0, 0.0793, 0.1484], ["O", "8f", 0, 0.3654, 0.0358]], "relaxed_in": "r²SCAN+U (U = 2.5 eV on Fe)", "starting_structure": "a measured one from the Crystallography Open Database"}, "ground_state": {"method": "r²SCAN+U", "program": "dft", "energy_above_hull_meV_per_atom": 68, "magnetic_order": "antiferromagnetic", "kind_of_order_is_decided_in_this_method": false}, "notes_on_the_results": {"notes": ["No barrier is given for interstitial O, since the search in the learned potential failed to reach the saddle of a hop that may decide the barrier. So DFT had no sound path to calculate. The search ran in the learned potential PET-OMat, in a supercell of 108 atoms that repeats every 8.8 Å, with the crystal's lattice held. The interstitial and its saddles were then relaxed again in a cell of 324 atoms (14.2 Å), whose energies are given. The potential has no notion of charge. In PET-OMat the perfect supercell is slightly unstable: relaxed from small random shifts, its atoms end up to 0.17 Å from their sites, and its energy falls by 0.4 meV per atom, or 0.04 eV in all. The hops are those of the distorted supercell, with one of each kind standing for the rest. The interstitial can rest in several forms. The lowest turned up only along one of the paths, and is a pair of O atoms 1.49 Å apart that share one O1 site. Form A, which is 0.20 eV higher, is a pair of O atoms 1.49 Å apart that share one O1 site. Form B, which is 0.24 eV higher, is at (0.27, 0.17, 0.75), with 3 Fe at 1.95 to 2.17 Å and 1 O at 1.50 Å. Form C, which is 0.26 eV higher, is at (0.00, 0.17, 0.17), with 2 Fe at 1.94 Å and 1 O at 1.43 Å. Form D, which is 0.30 eV higher, is at (0.32, 0.07, 0.17), with 2 Fe at 1.97 Å and 1 O at 1.44 Å. Energies are counted from the interstitial's lowest form. The interstitial's lowest hops are one from form C to form D, in which 2 atoms move together, by 0.97 and 0.92 Å, with its saddle at 0.73 eV; one from form A to form A, in which 3 atoms move, but not in step, by 1.40, 0.78 and 0.77 Å, at 0.77 eV; one from form A to form D, in which 3 atoms move together, by 2.65, 2.15 and 0.77 Å, at 0.80 eV; one from form C to form D, in which 2 atoms move together, by 2.65 and 2.49 Å, at 1.11 eV; one from form B to form D, in which 2 atoms move together, by 3.53 and 0.97 Å, at 1.36 eV. Of 40 candidate hops, 5 were followed to a saddle. As the potential relaxes them, without DFT, the hops that it followed to a saddle cross the crystal along a at 0.77 eV, which is at best an upper limit. That figure doesn't count as a value. Halfway along, and roughly relaxed by the potential in the smaller cell, 2 hops whose saddles weren't reached lie at 0.29 eV and 0.37 eV. The search broke down there, so that is no result. One of their bands had its highest image at 1.11 eV when given up, which is no result either. Every barrier, place, length and energy here, but the perfect crystal's, comes from structures that the learned potential relaxed and DFT didn't. Fixed settings of the search for hops, unless a run says otherwise: BFGS relaxes the defect's forms to 0.015 eV/Å or for 150 steps, whichever comes first. Each hop is first relaxed halfway along, in up to 5 of the roomiest ways past the atoms in between. Only hops that may bear on a barrier, and a few more, get a band, by one of those ways. Another way gets one only if its middle lies below that band's top, so a lower way can be missed. A band starts with 5 to 9 images between its ends, and has springs of 1 eV/Å² and the improved tangent. FIRE moves it to 0.3 eV/Å or for 25 steps, and then, with its top image climbing and looser limits for the others, to 0.04 eV/Å or for 80 steps. A band that passes a resting place is split there. A top image that hasn't settled is then moved on its own, by BFGS. A hop is given up if its ends relax to other places, if over 0.12 eV/Å is left on its top image, or if an atom jumps over 2.2 Å between images. In a larger cell BFGS relaxes each form and saddle to 0.01 eV/Å or for 110 steps, with a saddle kept from moving along its unstable mode, or along its band if none is found. It counts as lost there if its fastest atom's distance to one of its 4 nearest neighbours changes by over 0.3 Å. Any band still running 120 minutes into the search is stopped, and so is any relaxation at 180 minutes. Fixed settings of the denser bands in PET-OMat: up to 12 hops that still have no saddle, and may decide the easiest path or the barrier that was asked for, get such bands from two starts, and keep the lower. Those have 7 to 35 images between their ends, whatever number the run has set, and springs of 5 eV/Å². FIRE moves them whole for up to 250 steps, and only then do their top images climb, by BFGS. They are given up 220 minutes into the search, and in this potential the search's other two limits on time are 180 minutes longer than usual. Within one search, any second potential only recalculates the energies, with no atom moved, and its figures aren't given here.", "The remaining notes are on the crystal's structure and ground state.", "An atom of Fe has a shortest bond of 2.03 Å, against 2.20 in the starting structure.", "The lowest calculated mixture of competing phases rests on the fitted energy of Fe, with which that metal's compounds are usually off by 0.1 eV for each of its atoms, and seldom by over 0.3. Alloys and other metal-rich compounds of Fe are left out in r²SCAN+U, and one of them might lower the mixture.", "The magnetic order is undecided, since the lowest states are too close to rank with confidence.", "In its magnetic order, a distortion shifts atoms by up to 0.03 Å, which is averaged out in the structure that is given."]}, "run_times": {"this_calculation": ["The learned potential PET-OMat, relaxations and nudged elastic bands for an interstitial's hops, then single points of the smaller cell in MACE-MPA-0 (109 atoms, at least 5 paths, minima and saddles relaxed again with 325 atoms): 4.1 h on 16 vCPUs (AMD EPYC)."]}}